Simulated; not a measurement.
{"property": "hyperfine couplings of a paramagnetic defect, as ESR and ENDOR would see them", "host": "α-Al₂O₃", "formula": "Al2O3", "defect": "Mg on a site of Al next to Zr on a site of Al", "symbol": "Mg_Al–Zr_Al", "charge": 1, "spin_S": "1/2", "method": "Every coupling is calculated by DFT, and not measured, in the plane-wave PAW program VASP 6.6.1 (a patched build), with the tensors as in Szász, Hornos, Marsman and Gali (Phys. Rev. B 88, 075202). Each is under its method's name: the screened hybrid HSE06; DD-PBE0, an unscreened hybrid with a share of 1/ε∞ = 0.322 of exact exchange (with ε∞ from r²SCAN in our DFT code); the meta-GGA r²SCAN; or the GGA PBEsol. With less exact exchange a trapped carrier tends to spread further. The cell has 190 sites, on r²SCAN's lattice from our DFT code, with the Γ point alone, a cutoff of 405 eV and the PAW files Al_GW, Mg_pv, O and Zr_sv_GW. The starting structure and the spin came from an earlier search over sites, shapes and spins, in r²SCAN and HSE06 in our DFT code. HSE06 relaxed it at that spin, aiming at forces under 0.05 eV/Å. Each method was then made self-consistent at that one structure and spin, from HSE06's orbitals. The contact term includes VASP's perturbative term for the core's polarisation at O, which VASP finds with a GGA's potential in every method. It leaves out the frozen core's polarisation at Al, Mg and Zr. The calculation is scalar-relativistic, with no spin–orbit coupling, and so has no g shift and no orbital term. It has no vibrations either. Nuclear spins, moments and abundances are from EasySpin's table, after Stone (IAEA INDC(NDS)-0658 and 0650).", "lab_check": "For nuclei other than transition-metal guests' own, the method passed its check against 73 measured couplings of 45 centres: HSE06's median error in a coupling's size was 7%, with 65 within 30%. DD-PBE0's was 7%, r²SCAN's 10% and PBEsol's 19%. HSE06's median error in 16 measured quadrupole couplings' sizes was 8%, and 58 of 71 centres had the point group of their source's model. Signs weren't checked, and many of the measured values were read from abstracts or from others' tables. Another 8 measured centres have no finished calculation.", "known_error": "In tests in HSE06 on a few centres, the largest coupling of the atom with the most spin changed by up to 7% in a cell twice as large (5 centres, in SiC, AlN, Si₃N₄ and HfO₂), by up to 3% with a higher cutoff and finer grids (9 centres), and by under 1% when relaxed further (10). In the first two of those tests, weaker couplings changed by up to 11% and 6%. All of those were at the Γ point. For five more centres in smaller cells of InGaZnO₄, In₂O₃ and ZnO, three of them at a mean-value point, the higher cutoff and finer grids changed none by over 4%. In narrower gaps the spin reaches further, and the errors are larger: for Se⁺ in Si, in PBEsol, 512 sites on a mesh changed the nearest Si's coupling by about 20%, and a weaker one by over a factor of two. Each PAW file was tested on a few small radicals or free ions, against all-electron X2C in PySCF in the same functional, with the coupling's operator by our own code. Each isotope below has VASP's error in a for the worst test with s-like spin, and for the worst with pure p or d spin, whose a comes from polarisation alone, where there was such a test. Those errors are percentages of the all-electron HSE06 value, and a positive one lies on the side away from zero. With p or d spin, much of r²SCAN's and PBEsol's difference from HSE06 in a is this error in the core's treatment, so b and the atoms' spins compare the functionals more fairly. The field gradients weren't tested in that way. Quadrupole couplings of B, Zn, Ga, Ge and In may be somewhat off. Searching 61 defects again, with three times the random moves, found a lower state at 7 of their 183 stable charges (4%).", "definitions": "Couplings are for H = S·A·I, with the state's whole spin S, and include the sign of the isotope's magnetic moment. The isotropic part a is the contact term. The axial part b is half of the dipolar principal value of largest size, so an axial tensor has a + 2b along its axis and a − b across it. At g = 2, 28.0 MHz splits a line by 1 mT. Vzz is the electric field gradient's principal value of largest size, and η is |Vxx − Vyy|/|Vzz|. In the methods other than HSE06, b and Vzz are from the principal values whose axes lie nearest to HSE06's. An atom's spin is the net spin, in electrons, of all the space that is nearer to it than to any other atom, so a vacancy's is shared among its neighbours. The parts by angular momentum are those within its PAW sphere, which misses much of a diffuse orbital and can take in some of a neighbour's. Places are in Å from the defect's middle. They and the axes are in the Cartesian frame of the primitive cell below. A small v is a vacancy.", "notes": ["The quadrupole coupling of Al may be somewhat too small, through its PAW file.", "A small a of Zr is rough, and wasn't used in finding the point group. The couplings were calculated with VASP's fine grid doubled. "], "structure_in_HSE06": {"in_words": "One Mg lies on a 6-fold site of Al, with 6 O at 1.89 to 2.37 Å. One Zr lies on a 6-fold site of Al, with 6 O at 1.98 to 2.18 Å. Those two atoms are 2.86 Å apart.", "atoms_as_element_x_y_z_spin": ["Mg -0.01 -1.37 0.39 0.00", "Zr 0.01 1.37 -0.39 0.00", "O -0.99 -2.84 1.09 0.01", "O 1.78 -1.48 1.09 0.01", "O -0.77 0.23 1.17 0.00", "O 0.85 -0.24 -1.17 0.01", "O -1.82 1.51 -1.13 0.00", "O 1.00 2.94 -1.12 0.00", "O -1.44 -1.36 -1.15 0.02", "O 1.52 1.45 1.11 0.00", "O -0.78 2.74 1.10 0.00", "O 0.87 -2.77 -1.30 0.61", "O 1.48 -4.04 -3.21 0.30"]}, "spin_on_all_atoms_by_element": {"HSE06": {"Al": -0.02, "Mg": 0.01, "O": 1.02, "Zr": 0.0}, "DD-PBE0": {"Al": -0.02, "Mg": 0.01, "O": 1.02, "Zr": 0.0}, "r²SCAN": {"Al": -0.02, "Mg": 0.0, "O": 1.02, "Zr": 0.0}, "PBEsol": {"Al": -0.01, "Mg": 0.0, "O": 1.0, "Zr": 0.0}}, "isotopes": {"²⁵Mg": {"I": "5/2", "γ/2π_MHz/T": -2.608, "Q_barn": 0.199, "natural_abundance_percent": 10.0, "tests_on_radicals": {"with s-like spin": {"all_electron_a_in_HSE06_MHz": -177, "VASP's_error_percent": {"HSE06": 0, "r²SCAN": -6, "PBEsol": 0}}, "VASP's_error_in_b_in_HSE06_percent": 1}}, "⁹¹Zr": {"I": "5/2", "γ/2π_MHz/T": -3.975, "Q_barn": -0.176, "natural_abundance_percent": 11.22, "tests_on_radicals": {"with pure d spin": {"all_electron_a_in_HSE06_MHz": 241, "VASP's_error_percent": {"HSE06": 16, "r²SCAN": 58}}, "with s-like spin": {"all_electron_a_in_HSE06_MHz": -255, "VASP's_error_percent": {"HSE06": -12, "r²SCAN": -9, "PBEsol": -10}}, "VASP's_error_in_b_in_HSE06_percent": 0}}, "¹⁷O": {"I": "5/2", "γ/2π_MHz/T": -5.774, "Q_barn": -0.0256, "natural_abundance_percent": 0.038, "tests_on_radicals": {"with s-like spin": {"all_electron_a_in_HSE06_MHz": -275, "VASP's_error_percent": {"HSE06": 3, "r²SCAN": 15, "PBEsol": 6}}, "with pure p spin": {"all_electron_a_in_HSE06_MHz": -58.8, "VASP's_error_percent": {"HSE06": 5, "r²SCAN": 69, "PBEsol": 19}}, "VASP's_error_in_b_in_HSE06_percent": 2}}, "²⁷Al": {"I": "5/2", "γ/2π_MHz/T": 11.103, "Q_barn": 0.1466, "natural_abundance_percent": 100.0, "tests_on_radicals": {"with s-like spin": {"all_electron_a_in_HSE06_MHz": 640, "VASP's_error_percent": {"HSE06": -1, "r²SCAN": -5, "PBEsol": 0}}, "with pure p spin": {"all_electron_a_in_HSE06_MHz": -118, "VASP's_error_percent": {"HSE06": 4, "r²SCAN": 11, "PBEsol": -4}}, "VASP's_error_in_b_in_HSE06_percent": 0}}}, "about_the_shells": "No symmetry was imposed on the runs. The approximate point group has those of the crystal's operations that keep the nearby atoms within 0.07 Å (0.2 Å in a flexible network, if its bonds match), and the main spins and their couplings within 15%, in HSE06 or on a mesh if one was run. Spins and tensors are averaged over it, since the supercell and its k-point often have less symmetry than the defect. Where they split like nuclei by more than that, the group found is too low. A shell is the nuclei of one element that lie about as far from the defect's middle and whose principal values match within about 5% of the largest, by symmetry or by chance. Its values are their mean, and its place, neighbours and axis are those of one of them. Only the defect's own atoms, those with the most spin and the most strongly coupled are given, and none that lies nearly as close to the defect's image in the next cell. The values are for one frozen structure, whose spin can be gathered on fewer atoms than ESR finds. A real centre that hops or tunnels between like distortions shows their average, and one on another of the host's sites may differ.", "approximate_point_group": "C1", "shells": [{"nucleus": "²⁵Mg", "count": 1, "role": "the defect's own", "place_Å": "-0.01 -1.37 0.39", "from_the_nearest_atom_with_the_most_spin_Å": 2.37, "neighbours": "6 O at 1.89 to 2.37 Å", "spin_on_each_atom": {"HSE06": 0.005, "DD-PBE0": 0.005, "r²SCAN": 0.004, "PBEsol": 0.004}, "spin_in_its_sphere_in_HSE06": {"s": -0.001, "d": 0.001}, "isotropic_a_MHz": {"HSE06": 1.97, "DD-PBE0": 2.01, "r²SCAN": 1.67, "PBEsol": 1.07}, "axial_b_MHz": {"HSE06": -0.39, "DD-PBE0": -0.42, "r²SCAN": -0.33, "PBEsol": -0.29}, "principal_values_in_HSE06_MHz": [2.37, 2.36, 1.19], "axis_of_b_in_HSE06": "-0.34 0.60 0.73", "quadrupole_coupling_eQVzz/h_MHz": {"HSE06": 10.8, "DD-PBE0": 11.0, "r²SCAN": 10.3, "PBEsol": 9.29}, "η_in_HSE06": 0.59}, {"nucleus": "⁹¹Zr", "count": 1, "role": "the defect's own", "place_Å": "0.01 1.37 -0.39", "from_the_nearest_atom_with_the_most_spin_Å": 4.33, "neighbours": "6 O at 1.98 to 2.18 Å", "spin_on_each_atom": {"HSE06": 0.0, "DD-PBE0": 0.0, "r²SCAN": 0.0, "PBEsol": 0.0}, "isotropic_a_MHz": {"HSE06": -0.54, "DD-PBE0": -0.4, "r²SCAN": -0.74, "PBEsol": -0.32}, "axial_b_MHz": {"HSE06": -0.32, "DD-PBE0": -0.25, "r²SCAN": -0.63, "PBEsol": -0.97}, "principal_values_in_HSE06_MHz": [-1.19, -0.24, -0.19], "axis_of_b_in_HSE06": "-0.52 0.63 0.57", "quadrupole_coupling_eQVzz/h_MHz": {"HSE06": -36.6, "DD-PBE0": -36.7, "r²SCAN": -36.5, "PBEsol": -36.0}, "η_in_HSE06": 0.1}, {"nucleus": "¹⁷O", "count": 1, "role": "the one with the most spin in HSE06", "place_Å": "0.87 -2.77 -1.30", "neighbours": "3 Al at 1.84 to 2.02 Å and 1 Mg at 2.37 Å", "spin_on_each_atom": {"HSE06": 0.609, "DD-PBE0": 0.655, "r²SCAN": 0.523, "PBEsol": 0.436}, "spin_in_its_sphere_in_HSE06": {"s": 0.011, "p": 0.508}, "isotropic_a_MHz": {"HSE06": -50.3, "DD-PBE0": -57.2, "r²SCAN": -74.1, "PBEsol": -25.9}, "core's_part_of_a_in_HSE06_MHz": 81.2, "axial_b_MHz": {"HSE06": -96.6, "DD-PBE0": -104, "r²SCAN": -83.4, "PBEsol": -67.8}, "principal_values_in_HSE06_MHz": [-243, 46.4, 46.1], "axis_of_b_in_HSE06": "-0.54 0.33 0.77", "quadrupole_coupling_eQVzz/h_MHz": {"HSE06": -10.3, "DD-PBE0": -11.3, "r²SCAN": -8.48, "PBEsol": -6.49}, "η_in_HSE06": 0.31}, {"nucleus": "¹⁷O", "count": 1, "place_Å": "1.48 -4.04 -3.21", "from_the_nearest_atom_with_the_most_spin_Å": 2.37, "neighbours": "4 Al at 1.89 to 2.07 Å", "spin_on_each_atom": {"HSE06": 0.296, "DD-PBE0": 0.276, "r²SCAN": 0.289, "PBEsol": 0.267}, "spin_in_its_sphere_in_HSE06": {"s": 0.007, "p": 0.257}, "isotropic_a_MHz": {"HSE06": -38.3, "DD-PBE0": -41.8, "r²SCAN": -47.4, "PBEsol": -21.0}, "core's_part_of_a_in_HSE06_MHz": 41.8, "axial_b_MHz": {"HSE06": -49.8, "DD-PBE0": -47.1, "r²SCAN": -48.1, "PBEsol": -42.8}, "principal_values_in_HSE06_MHz": [-138, 11.6, 11.4], "axis_of_b_in_HSE06": "-0.17 0.60 0.78", "quadrupole_coupling_eQVzz/h_MHz": {"HSE06": -3.51, "DD-PBE0": -3.18, "r²SCAN": -3.25, "PBEsol": -2.68}, "η_in_HSE06": 0.4}, {"nucleus": "²⁷Al", "count": 1, "place_Å": "-0.07 -4.20 -1.97", "from_the_nearest_atom_with_the_most_spin_Å": 1.84, "neighbours": "6 O at 1.81 to 2.01 Å", "spin_on_each_atom": {"HSE06": -0.009, "DD-PBE0": -0.01, "r²SCAN": -0.007, "PBEsol": -0.004}, "spin_in_its_sphere_in_HSE06": {"s": -0.003, "p": -0.005, "d": -0.002}, "isotropic_a_MHz": {"HSE06": -28.2, "DD-PBE0": -30.4, "r²SCAN": -22.9, "PBEsol": -18.1}, "axial_b_MHz": {"HSE06": 0.92, "DD-PBE0": 1.03, "r²SCAN": 0.63, "PBEsol": 0.52}, "principal_values_in_HSE06_MHz": [-29.3, -28.9, -26.3], "axis_of_b_in_HSE06": "0.28 0.77 0.57", "quadrupole_coupling_eQVzz/h_MHz": {"HSE06": -3.5, "DD-PBE0": -3.41, "r²SCAN": -3.64, "PBEsol": -3.99}, "η_in_HSE06": 0.81}, {"nucleus": "²⁷Al", "count": 1, "place_Å": "2.47 -2.72 -0.20", "from_the_nearest_atom_with_the_most_spin_Å": 1.94, "neighbours": "6 O at 1.85 to 1.96 Å", "spin_on_each_atom": {"HSE06": -0.004, "DD-PBE0": -0.005, "r²SCAN": -0.004, "PBEsol": -0.003}, "spin_in_its_sphere_in_HSE06": {"s": -0.002, "p": -0.003, "d": -0.001}, "isotropic_a_MHz": {"HSE06": -13.3, "DD-PBE0": -14.0, "r²SCAN": -13.0, "PBEsol": -10.8}, "axial_b_MHz": {"HSE06": 0.84, "DD-PBE0": 0.88, "r²SCAN": 0.63, "PBEsol": 0.56}, "principal_values_in_HSE06_MHz": [-14.2, -14.1, -11.7], "axis_of_b_in_HSE06": "0.77 0.09 0.63", "quadrupole_coupling_eQVzz/h_MHz": {"HSE06": 4.1, "DD-PBE0": 4.35, "r²SCAN": 3.48, "PBEsol": 3.08}, "η_in_HSE06": 0.77}, {"nucleus": "¹⁷O", "count": 1, "place_Å": "-1.44 -1.36 -1.15", "from_the_nearest_atom_with_the_most_spin_Å": 2.71, "neighbours": "3 Al at 1.86 to 1.95 Å and 1 Mg at 2.10 Å", "spin_on_each_atom": {"HSE06": 0.02, "DD-PBE0": 0.018, "r²SCAN": 0.027, "PBEsol": 0.03}, "spin_in_its_sphere_in_HSE06": {"s": 0.001, "p": 0.019}, "isotropic_a_MHz": {"HSE06": -2.87, "DD-PBE0": -3.21, "r²SCAN": -4.03, "PBEsol": -1.77}, "core's_part_of_a_in_HSE06_MHz": 3.02, "axial_b_MHz": {"HSE06": -3.93, "DD-PBE0": -3.64, "r²SCAN": -4.87, "PBEsol": -5.13}, "principal_values_in_HSE06_MHz": [-10.7, 1.08, 1.03], "axis_of_b_in_HSE06": "0.85 -0.52 -0.10", "quadrupole_coupling_eQVzz/h_MHz": {"HSE06": 2.92, "DD-PBE0": 2.92, "r²SCAN": 2.82, "PBEsol": 2.74}, "η_in_HSE06": 0.18}, {"nucleus": "²⁷Al", "count": 1, "place_Å": "2.39 -5.47 -2.36", "from_the_nearest_atom_with_the_most_spin_Å": 3.28, "neighbours": "6 O at 1.85 to 1.95 Å", "spin_on_each_atom": {"HSE06": -0.001, "DD-PBE0": -0.001, "r²SCAN": -0.001, "PBEsol": 0.0}, "spin_in_its_sphere_in_HSE06": {"s": -0.001, "p": -0.001}, "isotropic_a_MHz": {"HSE06": -9.07, "DD-PBE0": -8.81, "r²SCAN": -9.38, "PBEsol": -7.6}, "axial_b_MHz": {"HSE06": 0.64, "DD-PBE0": 0.59, "r²SCAN": 0.63, "PBEsol": 0.66}, "principal_values_in_HSE06_MHz": [-9.95, -9.46, -7.78], "axis_of_b_in_HSE06": "-0.53 0.82 -0.20", "quadrupole_coupling_eQVzz/h_MHz": {"HSE06": 2.02, "DD-PBE0": 1.97, "r²SCAN": 1.84, "PBEsol": 1.71}, "η_in_HSE06": 0.94}], "agreement_between_methods": {"about": "Each is against HSE06. The overlap is 1 − Σ|s − s′|/Σ(|s| + |s′|) over all atoms, and is 1 where their spins are the same. The counts and the mean are over the shells above that have a principal value of 5 MHz or more in HSE06, and the mean is of the changes' sizes, in the principal value whose axis lies nearest to that of HSE06's largest.", "DD-PBE0": {"overlap_of_the_atoms'_spins": 0.96, "shells_with_the_same_sign_of_a": "6 of 6", "same_strongest_shell": true, "mean_change_in_the_largest_principal_value_percent": 5}, "r²SCAN": {"overlap_of_the_atoms'_spins": 0.91, "shells_with_the_same_sign_of_a": "6 of 6", "same_strongest_shell": true, "mean_change_in_the_largest_principal_value_percent": 10}, "PBEsol": {"overlap_of_the_atoms'_spins": 0.81, "shells_with_the_same_sign_of_a": "6 of 6", "same_strongest_shell": true, "mean_change_in_the_largest_principal_value_percent": 24}}, "host_crystal": {"space_group": "R-3c", "primitive_cell_Å": ["-4.7596 0.0000 0.0000", "2.3798 -4.1219 0.0000", "-2.3798 1.3740 4.3321"], "supercell_matrix": [[-2, -3, -1], [0, 2, -1], [3, 0, -1]], "nearest_image_Å": 12.7}, "run_times": ["a rough start in PBEsol or PBEsol+U, an HSE06 relaxation, and the couplings in HSE06 and then in the three other methods, in VASP (190 atoms): 6,903 s on 16 vCPUs (AMD EPYC)."]}